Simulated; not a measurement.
{"formula": "Ca2MnAl2Si3O13", "space_group": "P2_1/m", "property": "magnetic ground state among collinear orders", "method": {"name": "r²SCAN+U (U = 1.7 eV on Mn)", "program": "dft", "known_error": "On oxides and halides with a U in our tests, it told rightly whether a magnet has a net moment or is an antiferromagnet in 158 of 184, missed measured ordered moments by 0.3 μB on average, and gave an order to 10 of 11 that really have none. Its competing phases and elements may have used any of our builds. Put on one zero, their energies agreed within 0.13 meV per atom in nine of ten, but about one magnetic run in fifty ended in another state."}, "notes": ["The moments are spins alone, and a site's is that within a sphere whose radius is about 0.4 of its atom's shortest bond.", "In our tests on oxides, the gap in r²SCAN with a U missed measured ones by 0.5 eV on average, and was about as often too wide as too narrow."], "caution": "Some of these results are doubtful; see the notes after them.", "values": {"magnetic_order": "ferromagnetic", "kind_of_order_is_decided_in_this_method": false, "net_moment_μB_per_formula_unit": 3.0, "magnetisation_T": 0.15, "site_moments_μB": {"Mn": 2.59}, "list_of_orders": [{"order": "parallel spins", "energy_meV_per_magnetic_atom": 0}, {"order": "spins opposed in none of the Mn–Mn pairs at 2.86 Å, all at 8.88 Å and all at 10.08 Å", "energy_meV_per_magnetic_atom": 0.0}, {"order": "spins opposed in none of the Mn–Mn pairs at 2.86 Å, none at 8.88 Å and all at 10.08 Å", "energy_meV_per_magnetic_atom": 0.0}, {"order": "spins opposed in none of the Mn–Mn pairs at 2.86 Å, all at 8.88 Å and none at 10.08 Å", "energy_meV_per_magnetic_atom": 0.0}, {"order": "spins opposed in all of the Mn–Mn pairs at 2.86 Å, none at 8.88 Å and none at 10.08 Å", "energy_meV_per_magnetic_atom": 15.2}]}, "structure": {"cell": {"a": 8.878, "b": 5.729, "c": 10.078, "beta": 111.6}, "sites": [["Ca", "2e", 0.2203, 0.25, 0.5882], ["Ca", "2e", 0.5842, 0.25, 0.8381], ["Mn", "2a", 0, 0, 0], ["Al", "2d", 0.5, 0, 0.5], ["Al", "2e", 0.977, 0.25, 0.2807], ["Si", "2e", 0.3027, 0.25, 0.981], ["Si", "2e", 0.6014, 0.25, 0.2652], ["Si", "2e", 0.8668, 0.25, 0.675], ["O", "2e", 0.028, 0.25, 0.1269], ["O", "2e", 0.3114, 0.25, 0.8282], ["O", "2e", 0.3698, 0.25, 0.4458], ["O", "2e", 0.4936, 0.25, 0.0919], ["O", "2e", 0.6722, 0.25, 0.6167], ["O", "2e", 0.7885, 0.25, 0.2863], ["O", "2e", 0.9428, 0.25, 0.8587], ["O", "4f", 0.0591, 0.5158, 0.3697], ["O", "4f", 0.2182, 0.0187, 1.0203], ["O", "4f", 0.44, 0.5185, 0.6645]], "relaxed_in": "r²SCAN+U (U = 1.7 eV on Mn)", "starting_structure": "a calculated one from the Materials Project"}, "ground_state": {"method": "r²SCAN+U", "program": "dft", "energy_above_hull_meV_per_atom": 67}, "notes_on_the_results": {"notes": ["By their coarse meshes of k-points, the list's energies can be several meV off.", "The crystal's relaxation moved far from the starting structure.", "The magnetic order is undecided, since the lowest states are too close to rank with confidence. One of them has opposed spins and no net moment, and the values are for another.", "This is the lowest state found from 17 collinear starts. The list's distances and energies, per Mn, are from rougher runs with fewer k-points, on the structure relaxed from parallel spins. With the full k-points, and relaxed only where that promised a gain, the best other state lies within 0.1 meV per Mn of it. The list leaves out further states, from +5.9 up.", "The electrons with a U may settle in several states, and this is the lowest that a search found in this cell."]}}